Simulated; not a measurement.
{"formula": "Be2B", "space_group": "Fm-3m", "property": "the elastic constants, and the bulk, shear and Young's moduli", "method": {"name": "small strains, starting from the crystal as relaxed in r²SCAN+D3", "program": "our DFT code", "run_in": "r²SCAN+D3", "as_run": ["Our DFT code strained the relaxed crystal, in r²SCAN+D3."], "in_general": "The cell is strained slightly along each independent direction, its atoms are relaxed, and the elastic constants are read from the stresses, in the ground state's own method and magnetic order. The moduli are Hill's means for a dense polycrystal at 0 K. They say how a perfect crystal gives at first, and nothing of when it yields or breaks. Our DFT code, VASP or ABINIT gives the forces and stresses, and our own scripts fit the constants to them. Outside our DFT code they also relax the atoms, and they correct VASP's stress for its cutoff."}, "notes": ["Our DFT code strained the relaxed crystal, in r²SCAN+D3."], "structure": {"cell": {"a": 4.542}, "sites": [["Be", "8c", 0.25, 0.25, 0.25], ["B", "4a", 0, 0, 0]], "relaxed_in": "r²SCAN+D3", "starting_structure": "a measured one from the Crystallography Open Database"}, "values": {"bulk_modulus_in_GPa": 152, "shear_modulus_in_GPa": 123, "Young's_modulus_in_GPa": 290}, "notes_on_the_results": {"notes": ["Elastic constants in GPa (atoms relaxed under strains of about 2%): C₁₁ = 277, C₁₂ = 89.2, C₄₄ = 147.", "A polycrystal, by Hill's mean: bulk modulus 152 GPa, shear modulus 123 GPa, Young's modulus 290 GPa, Poisson's ratio 0.18."]}, "run_times": {"this_calculation": ["Our DFT code, r²SCAN+D3 relaxation in a fixed cell for the elastic constants, 2 runs (3 atoms, 23×23×23 k-mesh, 3 steps): 12 to 16 s each on 16 vCPUs (Intel Xeon)."]}}